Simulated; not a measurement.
{"formula": "Sc2Mg2AuCd3", "space_group": "P-4m2", "property": "relaxed structure and formation energy", "method": {"name": "r²SCAN", "program": "dft", "known_error": "On alloys and other crystals with few anions or none in our tests, it missed measured formation enthalpies by 0.05 eV per atom and volumes by 1.5% on average. Its competing phases and elements may have used any of our builds. Put on one zero, their energies agreed within 0.13 meV per atom in nine of ten, but about one magnetic run in fifty ended in another state."}, "notes": ["A learned potential took the relaxation's first steps, and DFT finished it. No distortion of lower symmetry was looked for, except any that an order of spins or orbitals brings, so the crystal may be unstable against one.", "The values with spin–orbit coupling rest on a further run, with no atom moved. All the others leave it out.", "The hull is built from a list of measured and predicted phases of these elements, in the same method. Most of those were relaxed by a learned potential and then loosely by DFT, which in a few left the potential's cell as it was.", "In our tests the cohesive energies of 22 transition metals missed by 0.4 eV per atom on average, and a compound carries its elements' errors in proportion.", "The states at the Fermi level are averaged over about 0.1 eV.", "A label such as Cd1 counts that element's sites, in the structure's order.", "The formation energy is relative to hcp Sc (ferromagnetic in r²SCAN, unlike the real metal; the moments lower that metal by about 40 meV per Sc atom), hcp Mg, fcc Au and hcp Cd.", "Our list of phases has no other structure of this formula, so none was compared."], "values": {"formation_energy_eV_per_atom": -0.408, "energy_above_hull_meV_per_atom": 0, "cohesive_energy_eV_per_atom": 2.67, "band_gap_eV": 0.0, "states_at_fermi_level_per_eV_per_atom": 0.34, "unenhanced_sommerfeld_coefficient_mJ_per_K2_per_mol_of_atoms": 0.8, "density_g_per_cm3": 6.95, "volume_Å3_per_atom": 20.1, "magnetic_order": "none", "formation_energy_with_spin_orbit_eV_per_atom": -0.416, "band_gap_with_spin_orbit_eV": 0.0, "states_at_fermi_level_with_spin_orbit_per_eV_per_atom": 0.34, "dimensions_of_bonding": 3, "is_polar": false, "nearest_neighbours_Å": {"Sc–Au": 2.92, "Sc–Cd": 2.92, "Mg–Au": 2.94, "Mg–Cd": 2.94}, "neighbours": {"Sc": "2 Au at 2.92 Å, 6 Cd (2 at 2.92 and 4 at 3.01 Å) and 5 Mg (1 at 3.29 and 4 at 3.43 Å)", "Mg": "2 Au at 2.94 Å, 6 Cd (2 at 2.94 and 4 at 2.99 Å) and 5 Sc (1 at 3.29 and 4 at 3.43 Å)", "Au": "4 Sc at 2.92 Å, 4 Mg at 2.94 Å and 6 Cd (2 at 3.41 and 4 at 3.43 Å)", "Cd1": "4 Sc at 2.92 Å, 4 Mg at 2.94 Å, 2 Cd at 3.41 Å and 4 Au at 3.43 Å", "Cd2": "4 Mg at 2.99 Å, 4 Sc at 3.01 Å and 6 Cd (2 at 3.41 and 4 at 3.43 Å)", "Cd3": "4 Mg at 2.99 Å, 4 Sc at 3.01 Å, 2 Au at 3.41 Å and 4 Cd at 3.43 Å"}, "lowest_mixture_of_other_formulas": [{"formula": "ScMgCd2", "space_group": "Fm-3m", "share_of_atoms": 0.75, "formation_energy_eV_per_atom": -0.279, "structure_is_from": "the Materials Project"}, {"formula": "ScMgAu2", "space_group": "Fm-3m", "share_of_atoms": 0.25, "formation_energy_eV_per_atom": -0.781, "structure_is_from": "the Materials Project"}], "energy_above_that_mixture_meV_per_atom": -4}, "structure": {"cell": {"a": 4.852, "c": 6.829}, "sites": [["Sc", "2g", 0, 0.5, 0.2385], ["Mg", "2g", 0, 0.5, 0.7564], ["Au", "1a", 0, 0, 0], ["Cd", "1b", 0.5, 0.5, 0], ["Cd", "1c", 0.5, 0.5, 0.5], ["Cd", "1d", 0, 0, 0.5]], "relaxed_in": "r²SCAN", "before_relaxation": {"source": "a calculated one from the Open Quantum Materials Database", "space_group": "P-4m2", "cell": {"a": 4.87, "c": 6.851}, "sites": [["Sc", "2g", 0, 0.5, 0.2394], ["Mg", "2g", 0, 0.5, 0.7575], ["Au", "1a", 0, 0, 0], ["Cd", "1b", 0.5, 0.5, 0], ["Cd", "1c", 0.5, 0.5, 0.5], ["Cd", "1d", 0, 0, 0.5]]}}, "notes_on_the_results": {"notes": ["No lower state came from starting with parallel or opposed spins."]}, "run_times": {"relaxation_and_ground_state": ["The learned potential PET-MAD, first guess at the structure, which DFT may not use (8 atoms): 11 s on 4 vCPUs (Intel Xeon).", "r²SCAN single point, 11 runs: from 6 s (8 atoms, 200 k-points, light settings) to 20 s (16 atoms, 100 k-points, spin-polarised, light settings) on 4 vCPUs, summing to 2.1 min.", "r²SCAN single point, 2 runs (16 atoms, spin-polarised, light settings): 17 s (5×5×5 k-mesh) and 26 s (96 k-points) on 16 vCPUs (Intel Xeon).", "r²SCAN relaxation (8 atoms, 256 k-points, 4 steps): 10 s on 4 vCPUs (AMD EPYC).", "r²SCAN relaxation (8 atoms, 500 k-points, 4 steps): 15 s on 16 vCPUs (Intel Xeon).", "r²SCAN single point with band energies (8 atoms, 256 k-points, bands at 149 k-points): 20 s on 4 vCPUs (AMD EPYC).", "r²SCAN single point with density of states (8 atoms, 108 k-points, 864-point k-mesh for the density of states): 10 s on 4 vCPUs (AMD EPYC).", "r²SCAN+SOC single point with density of states (8 atoms, 108 k-points, 864-point k-mesh for the density of states): 13 s on 16 vCPUs (AMD EPYC).", "Together these used 31 vCPU-minutes."]}}